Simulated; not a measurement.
{"formula": "CdZn3Se4", "space_group": "Amm2", "property": "surface energy and band edges", "of": {"face": "(0 0 1)", "terminations": ["half a plane of CdZn, with Se at 1.46 Å beneath it as cut", "half a plane of CdZn, with 2 Se at 1.50 Å beneath it as cut"]}, "method": {"name": "r²SCAN+rVV10 on a slab, with HSE06 for the band edges that are marked so", "program": "dft", "known_error": "In our tests on ten faces, ionisation energies were on average 0.4 eV off in HSE06 and 0.8 in r²SCAN, and up to 1.1 and 1.7 too low (MgO), and seven faces' affinities 0.3 and 0.4 eV off on average, and up to 0.9 and 1.2; the surface energy is untested."}, "notes": ["The cut leaves half of one plane on each side, and a face that ends in a whole plane can have very different values.", "The cut breaks 6.1 Cd–Se (2.59 to 2.60 Å) and 6.1 Zn–Se (2.46 to 2.49 Å) bonds per nm², for the two new faces together.", "The slab's two sides differ, so its energy and stress are their means, and any pair of numbers is in the order of the terminations.", "The slab is bare and stoichiometric. A learned potential (PET-OMat) chose its cut and starting positions, from which r²SCAN+rVV10 relaxed it, with its middle held. A reconstruction may have been missed.", "The remaining notes are on the crystal's structure and ground state.", "The gap in r²SCAN+rVV10 is typically 20 to 30% too narrow, by our tests."], "caution": "Some of these results are doubtful; see the notes after them.", "structure": {"cell": {"a": 4.057, "b": 8.147, "c": 11.548}, "sites": [["Cd", "2a", 0, 0, 0], ["Zn", "2a", 0, 0, 0.4969], ["Zn", "4e", 0.5, 0.2486, 0.2477], ["Se", "2b", 0.5, 0, 0.3722], ["Se", "2b", 0.5, 0, 0.8606], ["Se", "4d", 0, 0.2381, 0.6284]], "relaxed_in": "r²SCAN+rVV10", "starting_structure": "a calculated one from the Materials Project", "slab": {"atoms": 64, "thickness_A": 23.1, "surface_cell": {"a": 8.11, "b": 8.15, "gamma": 90.0}}}, "values": {"mean_surface_energy_J_per_m2": 0.67, "ionisation_energy_eV": [5.4, 5.51], "electron_affinity_eV": [3.94, 4.05], "ionisation_energy_hse06_eV": [5.68, 5.81], "electron_affinity_hse06_eV": [3.65, 3.78], "mean_tensile_surface_stress_averaged_over_directions_N_per_m": -0.1, "outer_atoms_move_out_from_slab_middle_A": [{"Cd": -1.12, "Zn": -1.42}, {"Cd": -1.0, "Zn": -1.5}]}, "ground_state": {"method": "r²SCAN+rVV10", "program": "dft", "energy_above_hull_meV_per_atom": 19, "magnetic_order": "none"}, "notes_on_the_results": {"notes": ["Relaxing moves Zn atoms by up to 1.5 Å, so the values are of a face that has rearranged, and may no longer end as it was cut.", "The final run, on a finer mesh than the relaxation's, leaves forces of up to 0.09 eV/Å, so the moves are rough.", "Another cut of this face gives 0.63 J/m², as the mean of its two sides.", "The remaining notes are on the crystal's structure and ground state.", "Another structure of this formula, one from the Materials Project in space group P-43m, lies 6 meV per atom below the crystal."]}, "run_times": {"this_property": ["The learned potential PET-OMat, first guess at the structure, which DFT may not use (8 atoms): 10 s on 4 vCPUs (Intel Xeon).", "The learned potential PET-OMat, screening and relaxations of candidate slabs, 3 runs (at most 128 atoms): from 39 s (1 face) to 3.2 min (13 faces) on 16 vCPUs, summing to 5.1 min.", "r²SCAN+rVV10 single point, 12 runs (cell with vacuum): from 22 s (48 atoms, 9 k-points) to 42 s (64 atoms, 9 k-points) on 16 vCPUs (AMD EPYC), summing to 5.8 min.", "r²SCAN+rVV10 single point, 7 runs: from 8 s (8 atoms, 60 k-points) to 49 s (24 atoms, 10 k-points, cell with vacuum) on 4 vCPUs (AMD EPYC), summing to 3.3 min.", "r²SCAN+rVV10 relaxation in a fixed cell, 8 runs (cell with vacuum): from 20 s (24 atoms, 8 k-points, 4 steps) to 60 s (64 atoms, 4 k-points, 5 steps) on 16 vCPUs (AMD EPYC), summing to 5.4 min.", "r²SCAN+rVV10 single point with band energies, 4 runs (cell with vacuum): from 51 s (40 atoms, 9 k-points, bands at 13 k-points) to 80 s (64 atoms, 9 k-points, bands at 16 k-points) on 16 vCPUs (AMD EPYC), summing to 4.5 min.", "r²SCAN+rVV10 single point with band energies, 2 runs (8 atoms, bands at 1 k-point): 9 s (45 k-points) and 15 s (105 k-points) on 4 vCPUs (AMD EPYC).", "HSE06 single point with band energies (8 atoms, 105 k-points, bands at 1 k-point): 36 s on 16 vCPUs (AMD EPYC).", "HSE06 single point, 4 runs (cell with vacuum): from 4.5 min (24 atoms, 4 k-points) to 75 min (48 atoms, 4 k-points) on 16 vCPUs, summing to 2.4 h.", "Together these used 44 vCPU-hours.", "These runs were for 4 cuts of its faces together."]}}